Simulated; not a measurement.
{"material": "amorphous SiO₂/largely crystalline HfO₂ with an oxide layer of 75% Al and 25% P", "family": "dipole layers between amorphous silica and largely crystalline hafnia", "design": {"dopant": "Al", "codopant": "P", "share": 25}, "added_cations_1e14_per_cm2": {"Al": 5.44, "P": 1.81}, "method": "Learned potentials made this structure. NEP89 quenched the two films, and PET-MAD relaxed them, and then, with every mass set to 25 u, melted the middle of the stack at 5000 K, held it at 3200 K for 4.5 ps, cooled it to 1400 K in 9 ps and then to 100 K, and relaxed it. r²SCAN at 500 eV (PAW, Γ point, dipole correction) then relaxed it for up to 12 steps, towards 0.12 eV/Å. Atoms tagged 0 stayed where the potentials put them, and those tagged 2 moved as one body. The undoped stacks' and crystalline oxides' values were calculated beforehand in the DFT code, with the same PAW files. A threshold shift is the vacuum step of a blank, which is the same stack with a layer of HfO₂, less this stack's. In trials with P alone, no chain of bonds joined the silica to the hafnia in 3 of 16 cells. The shift of such a cell is that of two separate faces with the oxide between them, and not of a bonded gate stack.", "check_against_measurements": "This method missed its check: for six elements, differences between mean shifts were 0.32 V off, where 0.25 was allowed and predicting no change gives 0.44. That supports a large change's direction, and not its size. The other quantities are unchecked. Measured with Al alone, in other stacks: +40 mV for each 10¹⁴/cm² (Suarez-Segovia et al., IEEE Electron Device Letters), and +0.12 V for 0.56 nm of its oxide (Zheng et al., IEEE Transactions on Electron Devices, 2022). No measured shift was compared for P.", "limits": "There is no silicon channel, gate metal or fixed charge, and the layer was put at the interface by hand. The potentials have no explicit long-range electrostatics. PET-MAD's energies favour large dipoles more than r²SCAN's do, so it probably exaggerates differences between layers. The slab's free faces can set its gap. The melt's height is fixed by an assumed volume for each oxide, which the added thickness mostly repeats.", "note": "This is one small glass. Its step scatters from glass to glass by 0.6 to 1.2 V, depending on the layer, so only the mean of many is a prediction. A state's shares are as the DFT code divides it among the atoms, and another division would give other shares.", "zero_of_the_shifts": "The blank only adds HfO₂ to HfO₂, which should shift nothing, yet its vacuum step lies 0.26 ± 0.05 V from that of the stack with no layer, for an unknown cause. So the zero of these shifts is unsure by about that much, and those from the blank were mostly more negative than the measured ones.", "threshold_shift_of_all_cells_V": {"mean": 0.041, "standard_error": 0.094, "cells": 127, "mean_from_the_stack_with_no_layer": 0.302}, "r2SCAN": {"vacuum_step_hafnia_less_silica_eV": -1.046, "slab_gap_eV": 4.12, "highest_filled_state_shares": {"O": 0.96, "Si": 0.0, "Hf": 0.03, "Al": 0.01, "P": 0.0}, "lowest_empty_state_shares": {"O": 0.4, "Si": 0.0, "Hf": 0.6, "Al": 0.01, "P": 0.0}, "threshold_shift_V": -0.539, "largest_force_left_eV_per_angstrom": 0.137, "dopants": {"Al": {"effective_coordination_number": 4.27, "oxygen_bond_angstrom": 1.793, "share_of_its_oxygens_on_Si": 0.05, "share_of_its_oxygens_on_Hf": 0.7}, "P": {"effective_coordination_number": 3.94, "oxygen_bond_angstrom": 1.54, "share_of_its_oxygens_on_Si": 0.0, "share_of_its_oxygens_on_Hf": 0.75}}, "Si_O_Si_bridges": 47, "oxygens_on_one_Si": 2, "O_O_bonds": 0}, "structure_from_the_learned_potentials": {"cell_angstrom": [10.5, 10.5, 29.0], "elements": "O O Si O O O O Si O O O Si O O O Si O Si Si O O O O O O O Si O Si Si O O O Si O O Si O Si O Si O O O O Si O O Si O Si O O O O Si O O Si O O Si Si O O Si Si O Si Si O O O Hf O Hf O Hf Hf Hf Hf Hf O O O O O Hf O O O O O O O Hf O Hf O Hf O Hf O O Hf O Hf O Hf O O O Hf O O O O Hf O O O O O Hf O Hf Hf O O O Hf O Hf O O O O Hf O Hf O O O O O O O O O Al Al O O O Al P P O Al O O Al O O O Al", "tags": "0111011001111001111101001101100101010000011001100000110001111011000011011112221212222212111212112221222111221211112221221212112112111111222221211111111111111111111111", "positions_angstrom": [[8.967, 6.445, 8.313], [10.413, 9.865, 13.028], [1.266, 3.314, 12.024], [5.059, 6.738, 9.891], [9.405, 0.626, 8.199], [8.722, 6.517, 12.526], [9.15, 4.899, 10.439], [9.169, 3.607, 6.444], [5.308, 5.463, 5.485], [5.478, 3.152, 13.126], [7.556, 9.225, 12.406], [7.592, 7.616, 11.983], [3.668, 7.781, 11.837], [7.286, 8.563, 8.076], [1.901, 3.538, 7.726], [0.836, 0.207, 12.012], [8.826, 0.323, 10.808], [2.02, 4.329, 9.121], [9.783, 10.369, 9.594], [2.939, 9.378, 9.81], [4.008, 9.13, 7.565], [3.597, 4.723, 9.265], [6.119, 5.39, 7.918], [0.86, 5.498, 8.986], [4.65, 10.265, 11.534], [7.685, 1.339, 13.174], [3.455, 10.267, 8.561], [8.002, 3.962, 12.756], [3.362, 9.301, 11.368], [6.698, 5.622, 6.366], [3.082, 10.198, 5.403], [0.68, 0.131, 10.368], [2.336, 0.606, 7.737], [7.642, 0.293, 11.879], [7.866, 4.524, 6.019], [0.777, 1.806, 12.364], [9.377, 0.523, 6.572], [7.292, 7.122, 6.01], [1.704, 3.716, 6.123], [3.676, 7.601, 5.27], [1.979, 0.696, 6.142], [2.282, 10.024, 12.298], [6.132, 7.029, 12.351], [3.804, 6.419, 7.45], [4.608, 0.813, 9.084], [4.21, 3.589, 12.205], [6.575, 1.118, 10.947], [8.884, 2.026, 6.119], [8.414, 7.812, 8.987], [9.402, 3.874, 8.029], [4.685, 5.792, 8.641], [0.396, 0.261, 5.994], [1.56, 3.472, 10.421], [2.694, 3.522, 12.791], [2.661, 4.949, 5.56], [9.754, 5.168, 8.934], [0.123, 4.007, 5.761], [0.118, 4.4, 12.5], [7.032, 2.861, 13.468], [4.406, 5.153, 11.862], [7.72, 7.546, 10.391], [7.172, 8.71, 6.442], [9.126, 4.958, 12.072], [4.294, 2.483, 11.011], [8.358, 9.813, 6.073], [4.127, 9.036, 5.949], [3.829, 6.07, 5.867], [2.122, 2.226, 5.566], [4.805, 6.665, 11.498], [5.008, 1.077, 10.637], [5.762, 9.239, 5.776], [9.678, 8.79, 9.239], [9.171, 4.39, 18.014], [5.037, 3.408, 16.398], [1.02, 3.615, 17.297], [3.839, 9.379, 22.196], [0.337, 5.498, 23.675], [2.086, 1.543, 23.299], [5.528, 8.164, 19.534], [7.334, 4.135, 22.206], [5.396, 5.136, 19.343], [2.087, 6.795, 23.304], [9.077, 5.546, 21.724], [7.339, 7.943, 23.73], [9.075, 0.295, 21.712], [0.337, 7.941, 23.726], [3.983, 9.54, 20.117], [0.336, 4.132, 22.201], [3.762, 4.16, 17.765], [0.584, 1.543, 19.528], [7.338, 1.708, 19.83], [5.59, 8.265, 21.915], [6.368, 3.972, 17.948], [2.086, 5.544, 21.72], [1.971, 9.189, 18.007], [0.226, 8.297, 18.496], [7.334, 2.69, 23.728], [7.336, 9.381, 22.196], [9.083, 3.019, 21.912], [8.787, 5.971, 19.557], [9.086, 8.265, 21.912], [0.335, 9.38, 22.197], [7.331, 0.248, 23.67], [1.028, 4.302, 19.814], [8.366, 1.47, 15.925], [2.358, 1.295, 17.672], [9.082, 1.545, 23.298], [5.585, 3.019, 21.914], [2.199, 0.119, 19.415], [5.588, 5.547, 21.722], [3.703, 1.6, 19.732], [8.631, 1.816, 17.846], [8.374, 8.737, 16.522], [3.644, 2.419, 15.469], [3.838, 0.245, 23.669], [2.088, 3.016, 21.909], [0.337, 2.688, 23.721], [9.295, 0.658, 19.557], [5.584, 0.296, 21.71], [3.837, 7.94, 23.726], [6.952, 6.731, 19.83], [2.087, 8.266, 21.912], [7.498, 4.33, 20.065], [5.588, 6.794, 23.308], [5.537, 1.601, 17.502], [2.372, 3.047, 18.816], [5.584, 1.541, 23.299], [0.182, 6.895, 19.993], [3.696, 4.278, 20.137], [0.328, 0.248, 23.668], [5.575, 0.712, 19.596], [10.345, 5.366, 15.934], [2.047, 6.003, 19.675], [7.014, 9.541, 20.136], [4.066, 10.24, 15.855], [0.347, 9.591, 20.082], [7.333, 5.498, 23.686], [9.085, 6.796, 23.308], [3.833, 2.688, 23.728], [3.837, 4.132, 22.202], [2.084, 0.293, 21.716], [4.467, 7.729, 15.863], [3.836, 5.498, 23.678], [3.995, 6.772, 19.729], [10.183, 8.125, 15.829], [7.084, 10.301, 16.034], [1.77, 10.21, 15.305], [6.949, 2.78, 15.11], [5.413, 5.373, 15.666], [0.282, 9.524, 14.718], [7.718, 3.13, 18.712], [5.551, 6.67, 17.812], [9.235, 9.754, 18.099], [9.61, 3.075, 15.803], [5.514, 0.036, 16.702], [5.574, 6.774, 16.252], [10.192, 4.098, 16.782], [1.982, 7.588, 15.035], [3.016, 8.803, 15.71], [6.94, 7.418, 15.894], [5.549, 9.597, 18.15], [2.788, 1.007, 15.994], [1.394, 6.656, 17.766], [9.445, 10.413, 15.462], [8.93, 7.272, 18.008], [0.886, 6.752, 16.045]]}, "structure_after_r2SCAN": {"cell_angstrom": [10.5, 10.5, 29.0], "elements": "O O Si O O O O Si O O O Si O O O Si O Si Si O O O O O O O Si O Si Si O O O Si O O Si O Si O Si O O O O Si O O Si O Si O O O O Si O O Si O O Si Si O O Si Si O Si Si O O O Hf O Hf O Hf Hf Hf Hf Hf O O O O O Hf O O O O O O O Hf O Hf O Hf O Hf O O Hf O Hf O Hf O O O Hf O O O O Hf O O O O O Hf O Hf Hf O O O Hf O Hf O O O O Hf O Hf O O O O O O O O O Al Al O O O Al P P O Al O O Al O O O Al", "tags": "0111011001111001111101001101100101010000011001100000110001111011000011011112221212222212111212112221222111221211112221221212112112111111222221211111111111111111111111", "positions_angstrom": [[8.967, 6.445, 8.313], [10.494, 9.78, 12.872], [1.233, 3.337, 11.998], [5.046, 6.75, 9.884], [9.405, 0.626, 8.199], [8.742, 6.589, 12.513], [9.141, 4.939, 10.424], [9.169, 3.607, 6.444], [5.308, 5.463, 5.485], [5.484, 3.19, 13.052], [7.558, 9.281, 12.398], [7.588, 7.67, 11.976], [3.653, 7.806, 11.838], [7.286, 8.563, 8.076], [1.901, 3.538, 7.726], [0.877, 0.247, 11.952], [8.826, 0.343, 10.771], [2.017, 4.331, 9.117], [9.799, 10.37, 9.58], [2.944, 9.382, 9.812], [4.008, 9.13, 7.565], [3.595, 4.722, 9.26], [6.119, 5.39, 7.918], [0.86, 5.498, 8.986], [4.738, 10.228, 11.485], [7.759, 1.439, 13.134], [3.455, 10.267, 8.561], [7.984, 4.056, 12.661], [3.394, 9.334, 11.366], [6.698, 5.622, 6.366], [3.082, 10.198, 5.403], [0.701, 0.174, 10.314], [2.336, 0.606, 7.737], [7.667, 0.346, 11.861], [7.866, 4.524, 6.019], [0.714, 1.838, 12.335], [9.377, 0.523, 6.572], [7.292, 7.122, 6.01], [1.704, 3.716, 6.123], [3.676, 7.601, 5.27], [1.979, 0.696, 6.142], [2.38, 10.203, 12.248], [6.128, 7.072, 12.33], [3.804, 6.419, 7.45], [4.608, 0.813, 9.084], [4.182, 3.609, 12.167], [6.585, 1.194, 10.964], [8.884, 2.026, 6.119], [8.414, 7.812, 8.987], [9.402, 3.874, 8.029], [4.685, 5.792, 8.641], [0.396, 0.261, 5.994], [1.538, 3.463, 10.398], [2.664, 3.557, 12.746], [2.661, 4.949, 5.56], [9.754, 5.168, 8.934], [0.123, 4.007, 5.761], [0.117, 4.455, 12.469], [7.041, 2.958, 13.377], [4.39, 5.18, 11.85], [7.704, 7.575, 10.386], [7.172, 8.71, 6.442], [9.14, 5.037, 12.045], [4.259, 2.469, 11.002], [8.358, 9.813, 6.073], [4.127, 9.036, 5.949], [3.829, 6.07, 5.867], [2.122, 2.226, 5.566], [4.794, 6.694, 11.494], [5.023, 1.086, 10.63], [5.762, 9.239, 5.776], [9.683, 8.788, 9.24], [9.253, 4.547, 17.649], [5.078, 3.62, 16.153], [1.108, 3.748, 17.001], [3.905, 9.505, 21.892], [0.403, 5.624, 23.372], [2.152, 1.669, 22.995], [5.6, 8.312, 19.234], [7.4, 4.261, 21.902], [5.471, 5.302, 19.091], [2.153, 6.921, 23.0], [9.143, 5.672, 21.42], [7.405, 8.069, 23.426], [9.14, 0.421, 21.409], [0.402, 8.067, 23.422], [4.041, 9.67, 19.798], [0.402, 4.258, 21.897], [3.796, 4.376, 17.496], [0.648, 1.681, 19.259], [7.41, 1.857, 19.52], [5.655, 8.391, 21.611], [6.424, 4.148, 17.676], [2.152, 5.67, 21.416], [2.066, 9.312, 17.588], [0.228, 8.426, 18.14], [7.4, 2.816, 23.424], [7.402, 9.507, 21.892], [9.149, 3.145, 21.608], [8.831, 6.106, 19.269], [9.152, 8.391, 21.608], [0.401, 9.506, 21.893], [7.397, 0.374, 23.366], [1.1, 4.449, 19.524], [8.522, 1.563, 15.591], [2.441, 1.456, 17.433], [9.148, 1.67, 22.994], [5.651, 3.144, 21.61], [2.267, 0.257, 19.106], [5.654, 5.673, 21.418], [3.738, 1.729, 19.505], [8.714, 1.967, 17.528], [8.31, 8.927, 16.285], [3.7, 2.629, 15.212], [3.904, 0.371, 23.365], [2.154, 3.142, 21.605], [0.403, 2.814, 23.417], [9.355, 0.821, 19.257], [5.65, 0.422, 21.406], [3.903, 8.066, 23.422], [6.991, 6.85, 19.611], [2.153, 8.392, 21.608], [7.6, 4.448, 19.759], [5.654, 6.92, 23.005], [5.496, 1.793, 17.306], [2.452, 3.201, 18.557], [5.65, 1.667, 22.995], [0.233, 7.034, 19.647], [3.777, 4.406, 19.854], [0.394, 0.374, 23.365], [5.635, 0.869, 19.308], [10.474, 5.48, 15.578], [2.114, 6.156, 19.378], [7.073, 9.681, 19.838], [4.058, 10.433, 15.642], [0.446, 9.706, 19.734], [7.399, 5.624, 23.382], [9.151, 6.922, 23.004], [3.899, 2.814, 23.424], [3.903, 4.258, 21.899], [2.15, 0.419, 21.412], [4.24, 7.828, 15.799], [3.902, 5.624, 23.374], [4.051, 6.911, 19.453], [10.184, 8.227, 15.839], [7.105, 10.568, 15.799], [1.688, 10.538, 15.168], [7.006, 2.93, 15.008], [5.376, 5.594, 15.404], [0.425, 9.489, 14.574], [7.782, 3.272, 18.38], [5.654, 6.838, 17.568], [9.257, 9.925, 17.824], [9.737, 3.189, 15.468], [5.524, 0.267, 16.444], [5.48, 6.989, 16.021], [10.291, 4.227, 16.455], [1.817, 8.045, 14.793], [2.885, 9.084, 15.817], [6.771, 7.732, 15.572], [5.65, 9.754, 17.846], [2.812, 1.244, 15.724], [1.475, 6.79, 17.456], [9.43, 10.378, 15.15], [8.854, 7.462, 17.807], [0.929, 6.907, 15.774]]}, "run_times": ["melt and quench of 2 cells with the learned potential PET-MAD, 64 runs (166 atoms): 2,057 to 5,194 s each on 4 vCPUs (AMD EPYC, Intel Xeon).", "r²SCAN relaxation, 127 runs (166 atoms): 99 to 726 s each on 16 vCPUs (AMD EPYC, Intel Xeon).", "HSE06 single point, 4 runs (166 atoms): 439 to 823 s each on 16 vCPUs (AMD EPYC, Intel Xeon)."]}